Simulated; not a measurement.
{"formula": "CsBa2IO6", "space_group": "R-3", "property": "effective masses", "method": {"name": "r²SCAN without spin–orbit coupling or phonons, as the bare bands' conductivity masses, averaged over each edge's carriers at 300 K", "program": "The DFT code and BoltzTraP2 26.3.1", "known_error": "In our tests against HSE06 with spin–orbit coupling, r²SCAN's mean masses were 8% off for the electrons of 12 semiconductors and 13% off for the holes of nine, which were mostly too light."}, "notes": ["A carrier's mass is the harmonic mean over directions.", "The distance to the next band is the least at one k-point, among the states within 0.1 eV of the edge.", "Coordinates of k are in the reciprocal axes of the conventional cell.", "The remaining notes are on the crystal's structure and ground state.", "The gap in r²SCAN is typically 20 to 30% too narrow, by our tests."], "values": {"electron_mass_mₑ": 0.63, "electron_masses_by_direction_mₑ": {"in the ab plane": 0.58, "along c": 0.77}, "electron_density_of_states_mass_mₑ": 0.61, "effective_density_of_conduction_states_at_300_K_per_cm3": 1.2e+19, "conduction_bottom_at": "Γ", "distance_to_the_next_conduction_band_eV": 1.62, "hole_mass_mₑ": 2.6, "hole_masses_by_direction_mₑ": {"in the ab plane": 2.3, "along c": 3.7}, "hole_density_of_states_mass_mₑ": 5.1, "effective_density_of_valence_states_at_300_K_per_cm3": 2.9e+20, "valence_top_at": "zone-boundary point k = (0.5, 0, 0.5)", "distance_to_the_next_valence_band_eV": 0.15}, "structure": {"cell": {"a": 6.595, "c": 14.808}, "sites": [["Cs", "3a", 0, 0, 0], ["Ba", "6c", 0, 0, 0.2633], ["I", "3b", 0, 0, 0.5], ["O", "18f", 0.01, 0.2379, 0.5746]], "relaxed_in": "r²SCAN", "starting_structure": "a calculated one from the Alexandria database"}, "ground_state": {"method": "r²SCAN", "program": "dft", "energy_above_hull_meV_per_atom": 77, "magnetic_order": "none"}, "notes_on_the_results": {"notes": ["The remaining notes are on the crystal's structure and ground state.", "The crystal lies 77 meV per atom above another structure of this formula, one from our own calculations in space group P4/nmm."]}, "run_times": {"this_property": ["r²SCAN single point with band energies (10 atoms, 4×4×4 k-mesh, bands at 60 k-points): 13 s on 4 vCPUs (Intel Xeon).", "r²SCAN single point with band energies, 4 runs (10 atoms, 4×4×4 k-mesh): from 7 s (bands at 320 k-points) to 10 s (bands at 296 k-points) on 16 vCPUs, summing to 34 s.", "BoltzTraP2, band interpolation and Boltzmann transport (10 atoms, 4 bands, 482 irreducible k-points): 5 s on 4 vCPUs (AMD EPYC).", "Together these used 10 vCPU-minutes."]}}